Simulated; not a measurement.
{"material": "amorphous SiO₂/largely crystalline HfO₂ with an oxide layer of 50% Bi and 50% Rb", "family": "dipole layers between amorphous silica and largely crystalline hafnia", "design": {"dopant": "Rb", "codopant": "Bi", "share": 50}, "added_cations_1e14_per_cm2": {"Bi": 3.63, "Rb": 3.63}, "method": "Learned potentials made this structure. NEP89 quenched the two films, and PET-MAD relaxed them, and then, with every mass set to 25 u, melted the middle of the stack at 5000 K, held it at 3200 K for 4.5 ps, cooled it to 1400 K in 9 ps and then to 100 K, and relaxed it. r²SCAN at 500 eV (PAW, Γ point, dipole correction) then relaxed it for up to 12 steps, towards 0.12 eV/Å. Atoms tagged 0 stayed where the potentials put them, and those tagged 2 moved as one body. The undoped stacks' and crystalline oxides' values were calculated beforehand in the DFT code, with the same PAW files. A threshold shift is the vacuum step of a blank, which is the same stack with a layer of HfO₂, less this stack's.", "check_against_measurements": "This method missed its check: for six elements, differences between mean shifts were 0.32 V off, where 0.25 was allowed and predicting no change gives 0.44. That supports a large change's direction, and not its size. The other quantities are unchecked. No measured shift was compared for Bi. No measured shift was compared for Rb.", "limits": "There is no silicon channel, gate metal or fixed charge, and the layer was put at the interface by hand. The potentials have no explicit long-range electrostatics. PET-MAD's energies favour large dipoles more than r²SCAN's do, so it probably exaggerates differences between layers. The slab's free faces can set its gap. The melt's height is fixed by an assumed volume for each oxide, which the added thickness mostly repeats.", "note": "This is one small glass. Its step scatters from glass to glass by 0.6 to 1.2 V, depending on the layer, so only the mean of many is a prediction. A state's shares are as the DFT code divides it among the atoms, and another division would give other shares.", "zero_of_the_shifts": "The blank only adds HfO₂ to HfO₂, which should shift nothing, yet its vacuum step lies 0.26 ± 0.05 V from that of the stack with no layer, for an unknown cause. So the zero of these shifts is unsure by about that much, and those from the blank were mostly more negative than the measured ones.", "threshold_shift_of_all_cells_V": {"mean": -1.422, "standard_error": 0.084, "cells": 125, "mean_from_the_stack_with_no_layer": -1.171}, "r2SCAN": {"vacuum_step_hafnia_less_silica_eV": 0.28, "slab_gap_eV": 3.408, "highest_filled_state_shares": {"Si": 0.0, "O": 0.95, "Hf": 0.04, "Bi": 0.0, "Rb": 0.0}, "lowest_empty_state_shares": {"Si": 0.01, "O": 0.43, "Hf": 0.06, "Bi": 0.4, "Rb": 0.1}, "threshold_shift_V": -1.823, "largest_force_left_eV_per_angstrom": 0.364, "dopants": {"Bi": {"effective_coordination_number": 3.57, "oxygen_bond_angstrom": 2.187, "share_of_its_oxygens_on_Si": 0.15, "share_of_its_oxygens_on_Hf": 0.77}, "Rb": {"effective_coordination_number": 4.22, "oxygen_bond_angstrom": 2.812, "share_of_its_oxygens_on_Si": 0.53, "share_of_its_oxygens_on_Hf": 0.41}}, "Si_O_Si_bridges": 46, "oxygens_on_one_Si": 4, "O_O_bonds": 0}, "structure_from_the_learned_potentials": {"cell_angstrom": [10.5, 10.5, 29.0], "elements": "Si O Si Si Si O O O O Si O O Si O O O O O Si O O Si O O Si Si O Si O Si O O O O Si O O Si O Si O O O Si Si O Si Si Si O Si O O O Si O O O O O O O O Si O O O O O Si O O Hf O Hf O O O O O O Hf O O O Hf Hf O Hf O O Hf Hf Hf O O Hf O Hf O O Hf Hf Hf O Hf O O O Hf O O Hf Hf Hf O O O O O O Hf O O Hf O O O O O O O O O O Hf O O Hf Hf O O O O O O Bi O O O O Rb Bi O Bi Rb Bi O Rb Rb", "tags": "0000100111000100000111001101100111011011100001101100001110011011110010002212121222122121222221112111211221222211221221211221112222211111121111111111111111111111", "positions_angstrom": [[8.664, 9.329, 6.061], [10.185, 8.838, 6.0], [7.684, 6.596, 5.914], [7.259, 2.282, 8.34], [8.871, 8.482, 11.012], [2.057, 10.131, 5.982], [5.978, 1.662, 7.546], [2.679, 5.622, 11.152], [4.356, 7.542, 11.775], [2.791, 2.38, 8.89], [9.453, 3.037, 5.067], [3.985, 9.291, 7.457], [4.941, 5.082, 6.087], [10.314, 0.106, 9.123], [10.035, 4.465, 7.316], [1.264, 8.725, 8.046], [8.048, 9.364, 7.581], [1.68, 3.224, 8.113], [7.469, 8.053, 8.38], [3.746, 10.202, 12.21], [3.554, 7.319, 9.288], [2.125, 10.163, 12.254], [6.226, 5.941, 5.571], [8.746, 0.332, 5.45], [5.241, 4.388, 9.022], [3.935, 6.48, 10.624], [8.416, 2.32, 7.224], [9.26, 0.772, 10.163], [4.155, 3.194, 9.198], [5.539, 1.998, 6.0], [4.389, 0.881, 5.73], [0.412, 6.23, 12.211], [10.223, 8.151, 10.138], [7.869, 1.382, 9.559], [3.386, 0.126, 6.771], [2.178, 2.014, 10.324], [0.518, 4.986, 9.768], [2.026, 5.938, 5.934], [8.853, 10.115, 11.233], [4.898, 9.129, 11.661], [6.717, 3.672, 9.008], [6.88, 1.986, 5.078], [7.811, 8.13, 5.313], [4.512, 8.522, 8.758], [0.859, 4.606, 8.23], [10.014, 1.996, 10.919], [1.038, 2.234, 11.437], [1.22, 8.806, 6.424], [1.128, 5.174, 11.26], [5.117, 5.395, 10.29], [9.922, 4.499, 5.687], [8.8, 5.603, 5.292], [1.813, 5.718, 7.535], [5.887, 7.891, 8.24], [9.748, 6.663, 13.305], [1.101, 3.734, 12.022], [10.404, 7.54, 14.542], [4.932, 5.23, 7.691], [3.539, 5.602, 5.469], [1.694, 9.637, 10.735], [1.441, 1.142, 12.546], [0.9, 5.006, 5.171], [4.852, 9.472, 10.029], [0.704, 9.26, 9.479], [7.716, 8.052, 9.967], [8.814, 7.672, 12.394], [4.967, 3.49, 5.776], [1.839, 7.519, 5.681], [1.721, 9.375, 13.581], [8.409, 1.913, 5.653], [7.998, 6.759, 7.528], [3.024, 1.074, 8.015], [6.241, 5.194, 22.407], [7.353, 3.444, 22.117], [4.628, 10.353, 19.78], [10.074, 10.442, 21.919], [0.583, 3.398, 18.214], [7.683, 1.695, 23.931], [8.691, 1.716, 20.183], [4.874, 1.692, 23.883], [10.073, 3.437, 21.915], [3.577, 10.441, 23.506], [3.408, 8.658, 20.139], [2.104, 10.441, 22.114], [7.354, 10.446, 22.117], [2.05, 8.592, 18.565], [0.989, 1.691, 22.396], [5.945, 5.128, 20.24], [0.991, 8.692, 22.399], [2.432, 8.692, 23.928], [2.432, 1.694, 23.922], [8.829, 3.442, 23.504], [0.991, 5.19, 22.397], [9.794, 3.458, 19.785], [9.097, 5.401, 14.02], [0.886, 10.383, 18.298], [6.242, 8.696, 22.405], [8.679, 5.217, 19.941], [9.755, 6.996, 19.806], [8.708, 8.755, 20.007], [4.825, 10.444, 21.923], [4.521, 6.878, 19.835], [1.947, 5.169, 18.487], [8.828, 10.444, 23.506], [7.685, 5.193, 23.933], [1.873, 1.804, 18.285], [10.126, 1.692, 23.875], [4.875, 5.193, 23.881], [2.103, 6.942, 22.115], [6.238, 1.695, 22.406], [6.053, 0.076, 18.344], [5.932, 6.97, 18.444], [3.577, 6.941, 23.507], [3.575, 3.442, 23.506], [9.909, 10.467, 19.769], [10.072, 6.94, 21.915], [4.875, 8.691, 23.878], [3.438, 1.526, 19.619], [2.432, 5.191, 23.927], [3.713, 9.74, 17.987], [5.926, 1.708, 20.32], [8.831, 6.942, 23.507], [7.685, 8.698, 23.932], [0.724, 1.708, 20.176], [4.525, 3.396, 19.759], [3.128, 6.853, 18.286], [4.824, 6.942, 21.922], [10.127, 5.19, 23.872], [4.824, 3.442, 21.923], [2.104, 3.443, 22.11], [10.127, 8.687, 23.875], [8.538, 0.086, 18.221], [0.72, 8.665, 20.24], [2.13, 8.691, 16.325], [3.425, 5.117, 20.034], [7.224, 8.746, 18.542], [0.709, 5.202, 20.178], [7.353, 6.945, 22.122], [7.271, 1.71, 18.771], [7.153, 5.224, 18.491], [1.491, 5.292, 16.39], [6.0, 8.75, 20.25], [5.895, 3.373, 18.286], [0.568, 7.034, 18.222], [6.707, 8.768, 16.498], [1.981, 1.298, 16.288], [4.478, 9.358, 16.051], [8.399, 3.375, 18.197], [6.214, 9.412, 12.432], [8.422, 7.017, 18.181], [3.125, 3.509, 18.139], [6.129, 1.555, 11.91], [10.141, 6.236, 16.276], [4.682, 7.304, 15.497], [6.754, 7.057, 15.214], [9.476, 3.0, 15.576], [0.901, 10.11, 15.519], [6.968, 5.371, 16.43], [2.559, 6.757, 14.073], [4.403, 4.163, 15.932]]}, "structure_after_r2SCAN": {"cell_angstrom": [10.5, 10.5, 29.0], "elements": "Si O Si Si Si O O O O Si O O Si O O O O O Si O O Si O O Si Si O Si O Si O O O O Si O O Si O Si O O O Si Si O Si Si Si O Si O O O Si O O O O O O O O Si O O O O O Si O O Hf O Hf O O O O O O Hf O O O Hf Hf O Hf O O Hf Hf Hf O O Hf O Hf O O Hf Hf Hf O Hf O O O Hf O O Hf Hf Hf O O O O O O Hf O O Hf O O O O O O O O O O Hf O O Hf Hf O O O O O O Bi O O O O Rb Bi O Bi Rb Bi O Rb Rb", "tags": "0000100111000100000111001101100111011011100001101100001110011011110010002212121222122121222221112111211221222211221221211221112222211111121111111111111111111111", "positions_angstrom": [[8.664, 9.329, 6.061], [10.185, 8.838, 6.0], [7.684, 6.596, 5.914], [7.259, 2.282, 8.34], [8.874, 8.486, 11.003], [2.057, 10.131, 5.982], [5.978, 1.662, 7.546], [2.65, 5.586, 11.095], [4.35, 7.508, 11.758], [2.798, 2.38, 8.888], [9.453, 3.037, 5.067], [3.985, 9.291, 7.457], [4.941, 5.082, 6.087], [10.267, 0.095, 9.056], [10.035, 4.465, 7.316], [1.264, 8.725, 8.046], [8.048, 9.364, 7.581], [1.68, 3.224, 8.113], [7.469, 8.053, 8.38], [3.614, 10.032, 12.332], [3.559, 7.301, 9.262], [2.001, 10.006, 12.203], [6.226, 5.941, 5.571], [8.746, 0.332, 5.45], [5.245, 4.384, 9.022], [3.918, 6.465, 10.608], [8.416, 2.32, 7.224], [9.259, 0.766, 10.126], [4.155, 3.197, 9.167], [5.539, 1.998, 6.0], [4.389, 0.881, 5.73], [0.317, 6.141, 12.122], [10.222, 8.166, 10.128], [7.865, 1.391, 9.561], [3.386, 0.126, 6.771], [2.201, 1.991, 10.318], [0.479, 4.924, 9.756], [2.026, 5.938, 5.934], [8.859, 10.125, 11.22], [4.83, 9.123, 11.674], [6.726, 3.686, 8.972], [6.88, 1.986, 5.078], [7.811, 8.13, 5.313], [4.512, 8.522, 8.758], [0.859, 4.606, 8.23], [10.04, 1.963, 10.896], [1.069, 2.162, 11.433], [1.22, 8.806, 6.424], [1.11, 5.105, 11.233], [5.109, 5.384, 10.287], [9.922, 4.499, 5.687], [8.8, 5.603, 5.292], [1.813, 5.718, 7.535], [5.887, 7.891, 8.24], [9.54, 6.439, 13.127], [1.137, 3.668, 12.025], [10.144, 7.001, 14.548], [4.932, 5.23, 7.691], [3.539, 5.602, 5.469], [1.727, 9.695, 10.598], [1.408, 1.039, 12.535], [0.9, 5.006, 5.171], [4.781, 9.469, 10.044], [0.682, 9.271, 9.444], [7.718, 8.07, 9.956], [8.778, 7.672, 12.365], [4.967, 3.49, 5.776], [1.839, 7.519, 5.681], [1.316, 9.022, 13.228], [8.409, 1.913, 5.653], [7.998, 6.759, 7.528], [3.024, 1.074, 8.015], [6.095, 4.318, 21.895], [7.207, 2.568, 21.604], [4.446, 9.548, 19.33], [9.928, 9.566, 21.407], [0.48, 2.485, 17.769], [7.537, 0.819, 23.418], [8.528, 0.857, 19.629], [4.728, 0.816, 23.37], [9.927, 2.561, 21.403], [3.431, 9.565, 22.994], [3.307, 7.818, 19.554], [1.959, 9.565, 21.602], [7.208, 9.57, 21.605], [1.871, 7.77, 18.068], [0.843, 0.815, 21.884], [5.801, 4.246, 19.704], [0.845, 7.815, 21.886], [2.286, 7.816, 23.416], [2.286, 0.818, 23.41], [8.683, 2.565, 22.992], [0.845, 4.314, 21.885], [9.644, 2.579, 19.265], [8.719, 5.146, 13.475], [0.537, 9.52, 17.77], [6.096, 7.82, 21.893], [8.516, 4.328, 19.389], [9.608, 6.087, 19.318], [8.552, 7.824, 19.494], [4.679, 9.568, 21.41], [4.358, 6.019, 19.322], [1.809, 4.256, 17.979], [8.682, 9.568, 22.993], [7.539, 4.316, 23.421], [1.809, 0.837, 17.938], [9.98, 0.816, 23.363], [4.729, 4.317, 23.369], [1.957, 6.065, 21.603], [6.092, 0.819, 21.894], [5.708, -0.85, 17.656], [5.78, 6.119, 17.948], [3.431, 6.064, 22.995], [3.429, 2.565, 22.994], [9.678, 9.584, 19.294], [9.926, 6.064, 21.403], [4.729, 7.815, 23.366], [3.285, 0.782, 19.421], [2.286, 4.315, 23.415], [3.154, 9.469, 17.665], [5.826, 0.782, 19.762], [8.685, 6.066, 22.994], [7.539, 7.822, 23.42], [0.565, 0.778, 19.695], [4.387, 2.549, 19.278], [2.92, 6.02, 17.812], [4.678, 6.066, 21.41], [9.981, 4.314, 23.36], [4.678, 2.566, 21.411], [1.958, 2.567, 21.598], [9.981, 7.811, 23.362], [8.249, -0.832, 17.772], [0.578, 7.791, 19.728], [1.992, 8.047, 15.94], [3.28, 4.255, 19.518], [7.091, 7.83, 18.017], [0.553, 4.354, 19.655], [7.207, 6.069, 21.61], [7.12, 0.845, 18.2], [6.958, 4.308, 17.944], [1.319, 4.42, 15.936], [5.862, 7.96, 19.724], [5.726, 2.481, 17.741], [0.358, 6.196, 17.68], [6.839, 7.96, 15.952], [1.748, 0.568, 15.871], [4.435, 8.983, 15.859], [8.241, 2.493, 17.65], [6.163, 9.441, 12.406], [8.276, 6.099, 17.627], [2.996, 2.583, 17.667], [6.854, 1.438, 12.446], [9.856, 5.352, 15.929], [4.452, 6.954, 15.409], [6.377, 6.303, 14.763], [10.399, 2.274, 14.931], [0.557, 9.368, 15.33], [6.621, 4.554, 15.907], [2.395, 6.247, 14.056], [4.164, 2.987, 15.384]]}, "run_times": ["melt and quench of 2 cells with the learned potential PET-MAD, 64 runs (160 atoms): 1,852 to 6,949 s each on 4 vCPUs (AMD EPYC, Intel Xeon).", "r²SCAN relaxation, 125 runs (160 atoms): 99 to 931 s each on 16 vCPUs (AMD EPYC, Intel Xeon).", "HSE06 single point, 3 runs (160 atoms): 389 to 431 s each on 16 vCPUs (AMD EPYC)."]}